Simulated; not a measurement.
{"formula": "SrVSbO6", "space_group": "P-31c", "property": "elastic stiffness", "method": {"name": "r²SCAN, from the stresses under strains of about 1% with the atoms relaxed, at 0 K", "program": "dft", "known_error": "In our tests of r²SCAN on semiconductors and insulators without moments, the bulk modulus was typically 6% from the measured one (167 crystals), and the shear modulus 4%, mostly too high (57)."}, "notes": ["The constants are the independent ones, in Voigt's notation, with x along a and y in the plane of a and b.", "The first three moduli are a polycrystal's, as Hill's means of Reuss's and Voigt's bounds, and they give the sound speeds and the Debye temperature. The hydrostatic bulk modulus is a single crystal's, in the limit of zero pressure. The minimum conductivity is Cahill's estimate of what vibrations alone would carry in the same solid fully disordered, at high temperature, and isn't the crystal's.", "An elastically stable crystal can still have unstable vibrations.", "The values leave out spin–orbit coupling.", "The remaining notes are on the crystal's structure and ground state.", "In our tests on thirteen oxides of pentavalent V, the gap in r²SCAN was from 13% narrower than the measured one to 30% wider, and more often wider."], "structure": {"cell": {"a": 5.16, "c": 10.686}, "sites": [["Sr", "2b", 0, 0, 0], ["V", "2c", "1/3", "2/3", 0.25], ["Sb", "2d", "2/3", "1/3", 0.25], ["O", "12i", 0.0142, 0.393, 0.149]], "relaxed_in": "r²SCAN", "starting_structure": "a calculated one from the Alexandria database"}, "values": {"bulk_modulus_GPa": 104, "shear_modulus_GPa": 43.6, "young_modulus_GPa": 115, "poisson_ratio": 0.32, "elastically_stable": true, "elastic_constants_GPa": {"C11": 231, "C12": 124, "C13": 55.6, "C33": 109, "C44": 39.6, "C15": 20.5}, "density_g_per_cm3": 4.8, "hydrostatic_bulk_modulus_GPa": 92.7, "bulk_modulus_bounds_GPa": [92.7, 116], "shear_modulus_bounds_GPa": [38.2, 49.0], "universal_anisotropy_index": 1.7, "bulk_over_shear_modulus": 2.39, "young_moduli_along_x_y_z_GPa": [134, 134, 91.5], "linear_compressibilities_along_x_y_z_per_TPa": [1.64, 1.64, 7.51], "longitudinal_sound_speed_km_per_s": 5.81, "transverse_sound_speed_km_per_s": 3.01, "mean_sound_speed_km_per_s": 3.37, "debye_temperature_K": 420, "minimum_lattice_thermal_conductivity_W_per_m_K": 1.2}, "ground_state": {"method": "r²SCAN", "program": "dft", "energy_above_hull_meV_per_atom": 82, "magnetic_order": "none"}, "run_times": {"this_property": ["r²SCAN relaxation in a fixed cell for the elastic constants, 5 runs (18 atoms, 108 k-points): from 9 s (2 steps) to 19 s (6 steps) on 16 vCPUs (AMD EPYC), summing to 80 s."]}}